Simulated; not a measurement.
{"formula": "Sr3Ga2O6", "space_group": "I4/mmm", "property": "point defect", "of": {"defect": "interstitial O"}, "method": {"name": "HSE06 supercell at one k-point, with the atoms held where r²SCAN left them after a search in PBEsol, and corrected for its size", "program": "VASP 6.6.1, with our DFT code for the band gap and the permittivities, and pydefect 0.10.1 for the correction", "known_error": "This sort of defect wasn't checked systematically, but donors' levels deeper than 0.1 eV were 0.3 eV from measured ones on average, and anion vacancies' 0.5 eV; it binds localised holes less deeply than our study in r²SCAN, by up to 2 eV in the widest gaps."}, "notes": ["Charges from 0 to −2 were calculated, in a supercell of 99 atoms whose images lie 11.6 Å apart. There, at one mean-value k-point, away from Γ, VASP relaxed nine defect structures with PBEsol, and then, with r²SCAN, the best at each charge that the defect held. A relaxation stops, often at its first step in the second functional, once it is predicted to gain under 4 meV more in the first or 8 meV in the second, and that gain is counted. One that runs out of steps may have up to 50 meV left. The size correction (after Kumagai and Oba) uses a static permittivity of 11.2 to 17.3 by axis.", "Only its likeliest places were calculated, so a lower one may have been missed. Only the nearest neighbours are listed, so longer bonds may be left out.", "The remaining notes are on the crystal's structure and ground state.", "The gap in r²SCAN is typically 20 to 30% too narrow, by our tests."], "caution": "Some of these results are doubtful; see the notes after them.", "structure": {"cell": {"a": 3.851, "c": 20.169}, "sites": [["Sr", "2a", 0, 0, 0], ["Sr", "4e", 0, 0, 0.1816], ["Ga", "4e", 0, 0, 0.3962], ["O", "4e", 0, 0, 0.3037], ["O", "8g", 0, 0.5, 0.0845]], "relaxed_in": "r²SCAN", "starting_structure": "a calculated one from the Open Quantum Materials Database"}, "values": {"host_band_gap_eV": 2.85, "stable_charges": null, "transition_levels": [{"charges": "0/-2", "above_valence_band_eV": null, "below_conduction_band_eV": null}]}, "ground_state": {"method": "r²SCAN", "program": "our DFT code", "energy_above_hull_meV_per_atom": 16, "magnetic_order": "none"}, "notes_on_the_results": {"notes": ["VASP then ran HSE06 on three of the defect's structures and on the perfect cell, with the atoms held. Those are the states that were stable in r²SCAN or might become so, and the hybrid hasn't tested any other charge. The valence-band top is the perfect cell's highest level, moved by r²SCAN's step from its k-point to the true top, and the gap of 2.8 eV is HSE06's by our DFT code.", "As the Fermi level rises through the gap, the defect's charge seems to go from 0 to −2. (0/−2) isn't settled: at a charge of −1, the study in r²SCAN, with self-interaction taken out, traps its hole, and the hybrid binds it less than that study does, and by under 0.6 eV if at all, on a structure from that study. Whatever that state's energy, the charges 0 and −2 cross 0.59 eV above the valence-band top and 2.26 eV below the conduction-band bottom. The charge of 0 may not be stable at all, since the state at a charge of −1 may lie lower. No positive state was found to be stable in the gap.", "Counting from the valence-band top, the study from r²SCAN's energies, in the same gap, has (0/−1) unsettled at 0.09 eV; (−1/−2) at 0.86 eV. That study's energy at a charge of −1 isn't plain r²SCAN's, whose self-interaction tends to spread a carrier. The trapped hole's energy is taken from its orbital, as calculated in the same structure without that carrier.", "At a charge of −2, it has 2 Ga at 1.91 Å and 4 Sr at 2.61 Å. At a charge of 0, it has 1 O at 1.50 Å.", "At a charge of 0, HSE06 leaves a force of 1.1 eV/Å, net of any in the perfect cell, on an atom, so that state might gain up to some tenths of an eV by relaxing. With self-interaction taken out, the study in r²SCAN traps a hole 0.86 eV from the valence-band top, at a charge of −1. Methods can differ by half an eV or more on such a carrier, even on one structure.", "No run was made at a positive charge, since the search stops where PBEsol shows no level of the defect's own for more holes, so such a state isn't ruled out.", "These further numbers aren't settled. A state at a charge of −1 isn't counted, since a carrier is bound less than in r²SCAN with its self-interaction taken out. If it is counted, then by HSE06's own states, at 0, −1 and −2, the metastable (−1/−2) lies 0.52 eV above the valence-band top.", "HSE06 often makes so wide a gap too narrow, by a few tenths of an eV or, in the widest, by over 2 eV, so levels may lie further from one edge or both than is given, and one just inside the true gap may be missed."]}, "run_times": {"this_property": ["Our DFT code, r²SCAN single point (11 atoms, 72 k-points): 7 s on 4 vCPUs (AMD EPYC).", "Our DFT code, HSE06 single point with band energies (11 atoms, 72 k-points, bands at 1 k-point): 27 s on 16 vCPUs (AMD EPYC).", "Our DFT code, r²SCAN single point with band energies (11 atoms, 144 k-points, bands at 4 k-points): 6 s on 4 vCPUs (AMD EPYC).", "Our DFT code, r²SCAN DFPT Γ-point phonons, permittivity and Born charges with their ground state (11 atoms, 100 k-points, further k-points of its own for the field's response): 22 s on 16 vCPUs (AMD EPYC).", "pydefect, finite-size charge corrections, 14 runs: 2 to 4 s each on 4 vCPUs, summing to 35 s.", "Its runs, timed or not, include those on the perfect crystal, and the semilocal search for the defect's structures."]}}